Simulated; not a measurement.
{"formula": "SrPd3Be2", "space_group": "P6/mmm", "property": "electric field gradients and quadrupole couplings", "method": {"name": "r²SCAN", "program": "our DFT code", "known_error": "In our tests on 74 crystals, 83 quadrupole couplings of various elements lay typically 10% from the measured ones, and within 25% four times in five, though small ones can be far off."}, "notes": ["The gradients are for atoms at rest. Vzz is the tensor's principal value of largest size. A coupling is the size of eQVzz/h, for the isotope's tabulated quadrupole moment Q (Stone, IAEA, INDC(NDS)-0833, 2021).", "The gradient at Pd is what is left of large parts that cancel. In our repeats of gradients over 0.3 × 10²¹ V/m² that passed our other checks, our DFT code's and VASP's sizes differed by over a quarter at 3 of 36 sites of Pd and 12 of 55 of Pt."], "caution": "Some of these results are doubtful; see the notes after them.", "values": {"sites": {"Sr": {"Vzz_1e21_V_per_m2": 9.12, "asymmetry": 0.0, "isotope": "87Sr", "quadrupole_coupling_size_MHz": 67.3, "highest_NQR_line_MHz": 11.2}, "Pd": {"Vzz_1e21_V_per_m2": -12.4, "asymmetry": 0.18, "isotope": "105Pd", "quadrupole_coupling_size_MHz": 197, "highest_NQR_line_MHz": 58.7}, "Be": {"Vzz_1e21_V_per_m2": -0.34, "asymmetry": 0.0, "Vzz_axis": "along c", "isotope": "9Be", "quadrupole_coupling_size_MHz": 0.436, "highest_NQR_line_MHz": 0.218}}}, "structure": {"cell": {"a": 5.609, "c": 3.451}, "sites": [["Sr", "1a", 0, 0, 0], ["Pd", "3g", 0.5, 0, 0.5], ["Be", "2c", "1/3", "2/3", 0]], "relaxed_in": "r²SCAN", "starting_structure": "a guess, made by putting other elements into another crystal's structure, and relaxing or resizing it with learned potentials"}, "ground_state": {"method": "r²SCAN", "program": "our DFT code", "energy_above_hull_meV_per_atom": 0, "magnetic_order": "none"}, "notes_on_the_results": {"notes": ["At Sr and Pd, a coarser mesh of k-points may change the gradient by up to a quarter, or by 0.04 × 10²¹ V/m² where it is small."]}, "run_times": {"this_property": ["Our DFT code, r²SCAN single point with electric field gradients (6 atoms, 5,400 k-points): 9 s on 16 vCPUs (Intel Xeon).", "Our DFT code, r²SCAN single point with electric field gradients (6 atoms, 2,592 k-points): 8 s on 4 vCPUs (AMD EPYC).", "Together these used 2.9 vCPU-minutes."]}}